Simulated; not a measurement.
{"formula": "CuGaSe2", "space_group": "I-42d", "property": "infrared spectrum", "method": {"name": "r²SCAN, from the harmonic vibrations at Γ and the Born charges", "program": "dft", "known_error": "In our tests of r²SCAN on 200 measured infrared and Raman lines of 41 crystals, half of the frequencies were within 1.6% and nine in ten within 7%, soft ones worst, but no intensity was compared with a measurement."}, "notes": ["By symmetry, the optical modes are A1 + 3B1, seen in Raman spectra alone; 3B2 + 6E, seen in both Raman and infrared spectra; and 2A2, seen in neither.", "The lines are at their harmonic, transverse frequencies. Stability away from Γ wasn't calculated. Only some are described one by one, mostly the strongest. Intensities are areas, averaged over directions and for a mole of the formula as it's written. A relative one has the largest as 100, and is null where symmetry forbids the line. Brackets give the direction of the field that is absorbed. Only the main shares of the kinetic energy are given. A line with no motion named may still stretch bonds.", "The remaining notes are on the crystal's structure and ground state.", "r²SCAN puts Cu's and Ag's filled d levels too high, so such a compound's gap is typically 0.6 to 1.1 eV too narrow, and can close."], "caution": "Some of these results are doubtful; see the notes after them.", "structure": {"cell": {"a": 5.608, "c": 11.097}, "sites": [["Cu", "4a", 0, 0, 0], ["Ga", "4b", 0, 0, 0.5], ["Se", "8d", 0.2464, 0.25, 0.125]], "relaxed_in": "r²SCAN", "starting_structure": "a measured one from the Crystallography Open Database"}, "values": {"infrared_active_lines": 9, "strongest_line_cm-1": null}, "measured": ["The measured highest infrared-active phonon that isn't an LO mode is 257 cm⁻¹, by infrared spectroscopy (quoted by Syrbu et al., Fizika i Tekhnika Poluprovodnikov, 1997).", "A measured frequency includes anharmonicity, which a harmonic one leaves out, and a mode that the measurement doesn't see can lie higher."], "ground_state": {"method": "r²SCAN", "program": "dft", "energy_above_hull_meV_per_atom": 0, "magnetic_order": "none"}, "notes_on_the_results": {"notes": ["The response to a field didn't converge with the k-points. The DFT code puts the error of ε∞ at 0.76. So the spectrum's numbers are only as calculated, and none but the number of lines counts as a value.", "Of the other modes, the infrared spectrum allows those at 83 and 96 cm⁻¹, and forbids those at 92, 174, 180, 182 and 201 cm⁻¹.", "The second strongest line, at 241 cm⁻¹, is 99% as strong as the strongest, so a small error could make them change places.", "The Born charges, as means over directions and each element's atoms, are 0.89 for Cu, 2.68 for Ga and −1.78 for Se.", "The highest longitudinal wave lies at 261 cm⁻¹."]}, "run_times": {"this_property": ["r²SCAN DFPT Γ-point phonons, permittivity and Born charges with their ground state (8 atoms, 245 k-points, 672-point k-mesh for the field's response in a reduced basis): 9.4 min on 16 vCPUs (AMD EPYC).", "r²SCAN DFPT permittivity and Born charges with their ground state (8 atoms, 864 k-points, 1,728-point k-mesh for the field's response in a reduced basis): 8.6 min on 16 vCPUs (AMD EPYC).", "Together these used 4.8 vCPU-hours."]}}